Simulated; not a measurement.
{"formula": "C15H13N3O2", "space_group": "P-1", "property": "electric field gradients and quadrupole couplings", "method": {"name": "r²SCAN+rVV10", "program": "dft", "known_error": "In our tests on 74 crystals, 83 quadrupole couplings of various elements lay typically 10% from the measured ones, and within 25% four times in five, though small ones can be far off."}, "notes": ["The gradients are for atoms at rest. Vzz is the tensor's principal value of largest size. A coupling is the size of eQVzz/h, for the isotope's tabulated quadrupole moment Q (Stone, IAEA, INDC(NDS)-0833, 2021). A site's number counts its element's sites in the structure's order.", "Our tests had no ²H, and no ¹⁴N in a molecule. Where water or a CH₃, NH₃ or NH₄ group turns, a measured coupling is an average, and can be far smaller.", "The remaining notes are on the crystal's structure and ground state.", "In a crystal of molecules, the gap in r²SCAN+rVV10 was typically 35 to 45% narrower than by G₀W₀ in our tests."], "values": {"sites": {"C1": {"Vzz_1e21_V_per_m2": 3.12, "asymmetry": 0.13}, "C2": {"Vzz_1e21_V_per_m2": -2.24, "asymmetry": 0.18}, "C3": {"Vzz_1e21_V_per_m2": -2.25, "asymmetry": 0.67}, "C4": {"Vzz_1e21_V_per_m2": -2.17, "asymmetry": 0.72}, "C5": {"Vzz_1e21_V_per_m2": 2.04, "asymmetry": 0.29}, "C6": {"Vzz_1e21_V_per_m2": 2.53, "asymmetry": 0.26}, "C7": {"Vzz_1e21_V_per_m2": -2.92, "asymmetry": 0.68}, "C8": {"Vzz_1e21_V_per_m2": 3.29, "asymmetry": 0.1}, "C9": {"Vzz_1e21_V_per_m2": 2.64, "asymmetry": 0.08}, "C10": {"Vzz_1e21_V_per_m2": 2.42, "asymmetry": 0.42}, "C11": {"Vzz_1e21_V_per_m2": -3.87, "asymmetry": 0.76}, "C12": {"Vzz_1e21_V_per_m2": 2.25, "asymmetry": 0.15}, "C13": {"Vzz_1e21_V_per_m2": 2.75, "asymmetry": 0.16}, "C14": {"Vzz_1e21_V_per_m2": 2.41, "asymmetry": 0.25}, "C15": {"Vzz_1e21_V_per_m2": 2.95, "asymmetry": 0.13}, "H1": {"Vzz_1e21_V_per_m2": 2.79, "asymmetry": 0.07, "isotope": "2H", "quadrupole_coupling_size_MHz": 0.193, "highest_NQR_line_MHz": 0.148}, "H2": {"Vzz_1e21_V_per_m2": 3.42, "asymmetry": 0.18, "isotope": "2H", "quadrupole_coupling_size_MHz": 0.236, "highest_NQR_line_MHz": 0.188}, "H3": {"Vzz_1e21_V_per_m2": 2.77, "asymmetry": 0.07, "isotope": "2H", "quadrupole_coupling_size_MHz": 0.191, "highest_NQR_line_MHz": 0.147}, "H4": {"Vzz_1e21_V_per_m2": 2.73, "asymmetry": 0.08, "isotope": "2H", "quadrupole_coupling_size_MHz": 0.189, "highest_NQR_line_MHz": 0.145}, "H5": {"Vzz_1e21_V_per_m2": 2.86, "asymmetry": 0.06, "isotope": "2H", "quadrupole_coupling_size_MHz": 0.198, "highest_NQR_line_MHz": 0.151}, "H6": {"Vzz_1e21_V_per_m2": 2.92, "asymmetry": 0.07, "isotope": "2H", "quadrupole_coupling_size_MHz": 0.202, "highest_NQR_line_MHz": 0.155}, "H7": {"Vzz_1e21_V_per_m2": 2.82, "asymmetry": 0.05, "isotope": "2H", "quadrupole_coupling_size_MHz": 0.195, "highest_NQR_line_MHz": 0.149}, "H8": {"Vzz_1e21_V_per_m2": 2.87, "asymmetry": 0.06, "isotope": "2H", "quadrupole_coupling_size_MHz": 0.198, "highest_NQR_line_MHz": 0.152}, "H9": {"Vzz_1e21_V_per_m2": 2.95, "asymmetry": 0.07, "isotope": "2H", "quadrupole_coupling_size_MHz": 0.204, "highest_NQR_line_MHz": 0.157}, "H10": {"Vzz_1e21_V_per_m2": 2.89, "asymmetry": 0.06, "isotope": "2H", "quadrupole_coupling_size_MHz": 0.199, "highest_NQR_line_MHz": 0.153}, "H11": {"Vzz_1e21_V_per_m2": 2.92, "asymmetry": 0.08, "isotope": "2H", "quadrupole_coupling_size_MHz": 0.202, "highest_NQR_line_MHz": 0.156}, "H12": {"Vzz_1e21_V_per_m2": 2.9, "asymmetry": 0.05, "isotope": "2H", "quadrupole_coupling_size_MHz": 0.2, "highest_NQR_line_MHz": 0.152}, "H13": {"Vzz_1e21_V_per_m2": 2.92, "asymmetry": 0.06, "isotope": "2H", "quadrupole_coupling_size_MHz": 0.202, "highest_NQR_line_MHz": 0.154}, "O1": {"Vzz_1e21_V_per_m2": -13.2, "asymmetry": 0.37, "isotope": "17O", "quadrupole_coupling_size_MHz": 8.19, "highest_NQR_line_MHz": 2.39}, "O2": {"Vzz_1e21_V_per_m2": 16.8, "asymmetry": 0.47, "isotope": "17O", "quadrupole_coupling_size_MHz": 10.4, "highest_NQR_line_MHz": 3.0}, "N1": {"Vzz_1e21_V_per_m2": -8.83, "asymmetry": 0.34, "Vzz_axis": "at 81° to the line to its nearest atom, an H", "isotope": "14N", "quadrupole_coupling_size_MHz": 4.36, "highest_NQR_line_MHz": 3.65}, "N2": {"Vzz_1e21_V_per_m2": -6.21, "asymmetry": 0.73, "Vzz_axis": "at 52° to its shortest bond (to C)", "isotope": "14N", "quadrupole_coupling_size_MHz": 3.07, "highest_NQR_line_MHz": 2.86}, "N3": {"Vzz_1e21_V_per_m2": -7.9, "asymmetry": 0.12, "Vzz_axis": "at 90° to its shortest bond (to C)", "isotope": "14N", "quadrupole_coupling_size_MHz": 3.9, "highest_NQR_line_MHz": 3.04}}}, "structure": {"cell": {"a": 6.506, "b": 8.821, "c": 11.244, "alpha": 103.58, "beta": 102.76, "gamma": 93.43}, "sites": [["C", "2i", 0.0089, 0.4565, 0.2992], ["C", "2i", 0.1402, 0.7668, 0.8735], ["C", "2i", 0.2043, 0.0106, 0.881], ["C", "2i", 0.2306, 0.7718, 0.1001], ["C", "2i", 0.2288, 0.1537, 0.8511], ["C", "2i", 0.2407, 0.8956, 0.4136], ["C", "2i", 0.2514, 0.0051, 0.008], ["C", "2i", 0.2784, 0.8507, 0.5264], ["C", "2i", 0.3002, 0.2886, 0.9492], ["C", "2i", 0.3208, 0.1383, 0.1064], ["C", "2i", 0.34, 0.8256, 0.3213], ["C", "2i", 0.3445, 0.2809, 0.0746], ["C", "2i", 0.4169, 0.7398, 0.5458], ["C", "2i", 0.4804, 0.7161, 0.3392], ["C", "2i", 0.4803, 0.3254, 0.5468], ["H", "2i", 0.0326, 0.5836, 0.3158], ["H", "2i", 0.0563, 0.5546, 0.8966], ["H", "2i", 0.0924, 0.5757, 0.6431], ["H", "2i", 0.1626, 0.4141, 0.3271], ["H", "2i", 0.1376, 0.9842, 0.3962], ["H", "2i", 0.1922, 0.1586, 0.7533], ["H", "2i", 0.2007, 0.9001, 0.6], ["H", "2i", 0.3204, 0.402, 0.9288], ["H", "2i", 0.3539, 0.1326, 0.2034], ["H", "2i", 0.37, 0.4101, 0.5312], ["H", "2i", 0.3963, 0.3884, 0.149], ["H", "2i", 0.4442, 0.705, 0.6337], ["H", "2i", 0.4447, 0.3362, 0.7348], ["O", "2i", 0.1882, 0.6323, 0.0863], ["O", "2i", 0.303, 0.8783, 0.2116], ["N", "2i", 0.09, 0.6108, 0.8332], ["N", "2i", 0.1355, 0.863, 0.8004], ["N", "2i", 0.2102, 0.8445, 0.003]], "relaxed_in": "r²SCAN+rVV10", "starting_structure": "a measured one from the Crystallography Open Database"}, "ground_state": {"method": "r²SCAN+rVV10", "program": "dft", "energy_above_hull_meV_per_atom": 199, "magnetic_order": "none"}, "notes_on_the_results": {"notes": ["By Löwdin's projections, N1's p orbital along the axis of Vzz holds 1.64 electrons, and the two across it 1.22 each on average; N2's p orbital along the axis of Vzz holds 1.56 electrons, and the two across it 1.21 each on average; N3's p orbital along the axis of Vzz holds 1.55 electrons, and the two across it 1.19 each on average. These counts move charge from anions to cations, so they compare only between sites with like neighbours, and to about 0.03 electron. In our tests such counts followed large changes of a gradient, but not always those of about 10%."]}, "run_times": {"this_property": ["r²SCAN+rVV10 single point with electric field gradients (66 atoms, 72 k-points): 23 s on 16 vCPUs (AMD EPYC).", "r²SCAN+rVV10 single point (66 atoms, 72 k-points): 41 s on 16 vCPUs (AMD EPYC).", "Together these used 17 vCPU-minutes."]}}